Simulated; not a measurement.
{"material": "amorphous SiO₂/largely crystalline HfO₂ with an oxide layer of 75% Sm and 25% Rb", "family": "dipole layers between amorphous silica and largely crystalline hafnia", "design": {"dopant": "Rb", "codopant": "Sm", "share": 75}, "added_cations_1e14_per_cm2": {"Rb": 1.81, "Sm": 5.44}, "method": "Learned potentials made this structure. NEP89 quenched the two films, and PET-MAD relaxed them, and then, with every mass set to 25 u, melted the middle of the stack at 5000 K, held it at 3200 K for 4.5 ps, cooled it to 1400 K in 9 ps and then to 100 K, and relaxed it. r²SCAN in our DFT code at 500 eV (PAW, Γ point, dipole correction) then relaxed it for up to 12 steps, towards 0.12 eV/Å. Atoms tagged 0 stayed where the potentials put them, and those tagged 2 moved as one body. The undoped stacks' and crystalline oxides' values were calculated beforehand in our DFT code, with the same PAW files. A threshold shift is the vacuum step of a blank, which is the same stack with a layer of HfO₂, less this stack's. The learned potential is poor for open 4f shells, so it melted Y in place of Sm, and only the DFT relaxation tells the two apart. There Sm is trivalent, with its 4f electrons held in the core, so their levels are left out of the gap.", "check_against_measurements": "This method missed its check: for six elements, differences between mean shifts were 0.32 V off, where 0.25 was allowed and predicting no change gives 0.44. That supports a large change's direction, and not its size. The other quantities are unchecked. No measured shift was compared for Rb. No measured shift was compared for Sm.", "limits": "There is no silicon channel, gate metal or fixed charge, and the layer was put at the interface by hand. The potentials have no explicit long-range electrostatics. PET-MAD's energies favour large dipoles more than r²SCAN's do, so it probably exaggerates differences between layers. The slab's free faces can set its gap. The melt's height is fixed by an assumed volume for each oxide, which the added thickness mostly repeats.", "note": "This is one small glass. Its step scatters from glass to glass by 0.6 to 1.2 V, depending on the layer, so only the mean of many is a prediction. A state's shares are as our DFT code divides it among the atoms, and another division would give other shares.", "caution": "Some of these results are doubtful; see the notes after them.", "zero_of_the_shifts": "The blank only adds HfO₂ to HfO₂, which should shift nothing, yet its vacuum step lies 0.26 ± 0.05 V from that of the stack with no layer, for an unknown cause. So the zero of these shifts is unsure by about that much, and those from the blank were mostly more negative than the measured ones.", "threshold_shift_of_all_cells_V": {"mean": -0.799, "standard_error": 0.088, "cells": 126, "mean_from_the_stack_with_no_layer": -0.53}, "r2SCAN": {"vacuum_step_hafnia_less_silica_eV": -2.526, "slab_gap_eV": 2.392, "highest_filled_state_shares": {"O": 0.94, "Si": 0.05, "Hf": 0.0, "Sm": 0.0, "Rb": 0.01}, "lowest_empty_state_shares": {"O": 0.4, "Si": 0.0, "Hf": 0.6, "Sm": 0.0, "Rb": 0.0}, "threshold_shift_V": 0.582, "largest_force_left_eV_per_angstrom": 0.674, "dopants": {"Rb": {"effective_coordination_number": 6.59, "oxygen_bond_angstrom": 2.897, "share_of_its_oxygens_on_Si": 1.0, "share_of_its_oxygens_on_Hf": 0.12}, "Sm": {"effective_coordination_number": 4.92, "oxygen_bond_angstrom": 2.317, "share_of_its_oxygens_on_Si": 0.58, "share_of_its_oxygens_on_Hf": 0.54}}, "Si_O_Si_bridges": 38, "oxygens_on_one_Si": 20, "O_O_bonds": 0}, "structure_from_the_learned_potentials": {"cell_angstrom": [10.5, 10.5, 30.0], "elements": "O O O O O Si Si O Si Si Si Si O O O O O O Si O O O Si O Si Si O Si Si O O O O O O Si O O O O Si O O O O Si Si Si O O O Si Si Si O O O O O O O Si O O O Si O O Si Si O O Hf Hf O Hf Hf O Hf O O O O O Hf O O O O Hf O O Hf Hf Hf Hf Hf O Hf O O Hf Hf O O O O O O O O Hf O O Hf O Hf O O O O O Hf O O Hf O O O O O Hf O O O O Hf O Hf O O O Hf O O O O O O Sm Sm O Sm Sm Sm Rb Rb O O O O Sm", "tags": "111000101010110100111100010011000101110011101011010100111101110001110000212121122211121111122121111122212111222222222221211111122122211121121222111111111111111111", "positions_angstrom": [[7.165, 0.698, 9.832], [1.132, 7.952, 9.813], [7.521, 5.69, 11.929], [3.056, 2.138, 5.558], [9.836, 2.84, 7.851], [6.588, 8.017, 8.807], [9.097, 5.9, 12.277], [6.633, 6.939, 7.603], [2.703, 8.25, 9.583], [5.746, 5.693, 7.115], [4.991, 5.281, 15.67], [9.728, 3.36, 6.296], [9.216, 9.914, 10.874], [2.052, 0.416, 11.237], [7.892, 8.933, 8.653], [9.339, 6.825, 13.544], [4.562, 0.267, 6.725], [6.863, 2.815, 7.791], [6.186, 6.615, 11.68], [0.356, 2.112, 12.587], [6.695, 1.868, 12.241], [6.364, 7.265, 10.198], [1.737, 2.535, 6.391], [1.404, 1.349, 7.468], [3.181, 6.99, 6.971], [0.74, 6.41, 10.2], [0.522, 5.616, 8.8], [4.098, 9.515, 7.592], [6.578, 8.548, 14.113], [3.321, 10.082, 13.217], [2.936, 9.624, 8.743], [5.341, 8.984, 8.481], [10.031, 4.957, 6.421], [7.347, 9.997, 14.072], [1.696, 6.51, 6.57], [1.418, 1.932, 11.304], [3.397, 8.628, 11.018], [3.027, 9.793, 15.91], [3.284, 7.019, 8.605], [5.412, 4.876, 8.477], [3.432, 10.158, 11.594], [0.504, 1.97, 9.931], [2.591, 2.989, 11.44], [1.871, 3.975, 7.16], [3.484, 8.863, 18.769], [6.883, 3.196, 6.196], [0.096, 3.41, 13.602], [2.108, 5.679, 19.912], [3.531, 8.483, 6.469], [6.442, 4.986, 15.013], [0.426, 2.668, 5.436], [3.967, 10.129, 14.676], [5.512, 3.273, 8.591], [0.095, 1.511, 8.423], [9.77, 6.341, 10.888], [6.369, 7.909, 12.68], [1.838, 5.865, 11.187], [9.744, 3.03, 14.978], [6.562, 4.777, 6.066], [4.8, 0.4, 11.151], [7.305, 7.635, 15.22], [8.498, 10.184, 9.529], [9.449, 0.382, 8.325], [4.343, 6.039, 6.391], [8.344, 2.953, 5.588], [6.078, 1.349, 10.822], [5.596, 2.742, 10.096], [4.891, 5.759, 11.924], [0.892, 5.282, 7.261], [4.426, 1.811, 6.349], [4.299, 2.592, 7.772], [5.72, 2.302, 5.501], [7.409, 1.756, 24.134], [0.278, 2.763, 20.203], [2.156, 0.612, 24.554], [2.197, 0.035, 19.204], [3.909, 1.762, 24.134], [5.553, 9.318, 20.787], [9.384, 10.462, 19.203], [2.153, 5.866, 24.562], [0.406, 3.015, 22.555], [9.156, 8.305, 24.503], [1.41, 4.234, 13.888], [7.145, 2.171, 15.828], [4.078, 2.618, 20.377], [5.661, 0.612, 24.557], [9.016, 10.373, 17.202], [4.033, 0.998, 18.656], [2.216, 1.689, 20.445], [7.391, 2.78, 20.366], [9.136, 1.568, 20.475], [0.404, 5.541, 22.747], [3.904, 7.016, 24.131], [6.674, 1.311, 14.123], [9.157, 9.673, 23.025], [5.626, 5.355, 19.088], [7.37, 7.856, 20.519], [5.667, 4.115, 20.91], [0.347, 7.896, 20.523], [2.21, 9.452, 20.912], [9.154, 5.864, 24.564], [0.406, 1.758, 24.135], [5.658, 9.677, 23.029], [7.623, 9.332, 19.198], [5.656, 5.868, 24.561], [3.522, 6.093, 19.232], [9.142, 6.811, 20.476], [2.079, 4.219, 20.628], [7.409, 0.29, 22.736], [5.656, 3.054, 24.509], [9.157, 3.05, 24.517], [2.156, 9.679, 23.025], [2.153, 8.307, 24.497], [0.405, 8.267, 22.544], [7.407, 7.013, 24.134], [0.405, 0.294, 22.739], [9.156, 4.423, 23.042], [7.416, 3.013, 22.555], [5.652, 8.308, 24.503], [7.193, 1.456, 18.629], [3.907, 8.268, 22.545], [9.089, 6.238, 17.054], [9.092, 5.397, 18.883], [0.492, 9.155, 18.968], [7.294, 6.725, 18.806], [5.827, 10.466, 19.094], [5.709, 1.525, 20.667], [7.411, 8.262, 22.547], [3.905, 5.54, 22.748], [10.028, 3.578, 18.445], [3.91, 0.294, 22.741], [5.656, 4.428, 23.039], [2.158, 3.053, 24.509], [7.358, 4.175, 18.848], [9.182, 4.112, 20.841], [5.58, 6.804, 20.599], [0.404, 7.015, 24.131], [5.825, 9.31, 17.412], [3.868, 7.918, 20.492], [9.155, 0.607, 24.555], [0.502, 1.202, 18.706], [7.408, 5.54, 22.748], [2.153, 4.426, 23.038], [3.908, 3.016, 22.552], [2.118, 6.871, 21.058], [4.573, 3.583, 18.69], [4.292, 3.824, 15.818], [9.468, 4.368, 12.799], [4.826, 1.036, 14.852], [8.447, 5.563, 15.075], [9.091, 2.089, 16.852], [3.994, 6.394, 15.072], [5.117, 2.323, 16.918], [7.866, 8.336, 17.162], [4.149, 8.004, 16.677], [0.112, 9.3, 12.898], [8.522, 3.538, 10.206], [5.095, 8.927, 14.737], [9.305, 9.317, 20.959], [5.292, 5.986, 17.186], [0.708, 6.078, 19.196], [3.03, 4.803, 12.535]]}, "structure_after_r2SCAN": {"cell_angstrom": [10.5, 10.5, 30.0], "elements": "O O O O O Si Si O Si Si Si Si O O O O O O Si O O O Si O Si Si O Si Si O O O O O O Si O O O O Si O O O O Si Si Si O O O Si Si Si O O O O O O O Si O O O Si O O Si Si O O Hf Hf O Hf Hf O Hf O O O O O Hf O O O O Hf O O Hf Hf Hf Hf Hf O Hf O O Hf Hf O O O O O O O O Hf O O Hf O Hf O O O O O Hf O O Hf O O O O O Hf O O O O Hf O Hf O O O Hf O O O O O O Sm Sm O Sm Sm Sm Rb Rb O O O O Sm", "tags": "111000101010110100111100010011000101110011101011010100111101110001110000212121122211121111122121111122212111222222222221211111122122211121121222111111111111111111", "positions_angstrom": [[7.17, 0.691, 9.759], [1.185, 7.91, 9.892], [7.458, 5.584, 11.846], [3.056, 2.138, 5.558], [9.836, 2.84, 7.851], [6.588, 8.017, 8.807], [9.034, 5.804, 12.17], [6.633, 6.939, 7.603], [2.739, 8.246, 9.59], [5.746, 5.693, 7.115], [5.074, 4.851, 15.601], [9.728, 3.36, 6.296], [9.214, 9.927, 10.861], [2.15, 0.383, 11.202], [7.892, 8.933, 8.653], [9.316, 6.641, 13.494], [4.562, 0.267, 6.725], [6.863, 2.815, 7.791], [6.174, 6.605, 11.652], [0.285, 1.888, 12.435], [6.993, 1.775, 12.181], [6.319, 7.238, 10.171], [1.737, 2.535, 6.391], [1.404, 1.349, 7.468], [3.181, 6.99, 6.971], [0.726, 6.37, 10.221], [0.522, 5.616, 8.8], [4.098, 9.515, 7.592], [6.849, 8.451, 14.04], [3.394, 10.039, 13.229], [2.936, 9.624, 8.743], [5.341, 8.984, 8.481], [10.031, 4.957, 6.421], [7.684, 9.867, 14.134], [1.696, 6.51, 6.57], [1.463, 1.867, 11.254], [3.459, 8.628, 11.01], [3.731, 10.167, 15.972], [3.284, 7.019, 8.605], [5.412, 4.876, 8.477], [3.53, 10.149, 11.597], [0.562, 1.976, 9.899], [2.554, 2.976, 11.526], [1.871, 3.975, 7.16], [3.882, 8.341, 18.657], [6.883, 3.196, 6.196], [-0.126, 3.119, 13.413], [2.565, 5.191, 19.83], [3.531, 8.483, 6.469], [6.421, 4.42, 14.8], [0.426, 2.668, 5.436], [4.376, 10.178, 14.488], [5.512, 3.273, 8.591], [0.095, 1.511, 8.423], [9.708, 6.337, 10.821], [6.642, 7.887, 12.58], [1.697, 5.79, 11.329], [9.216, 2.469, 14.493], [6.562, 4.777, 6.066], [4.897, 0.409, 11.212], [7.295, 7.374, 15.172], [8.497, 10.187, 9.514], [9.449, 0.382, 8.325], [4.343, 6.039, 6.391], [8.344, 2.953, 5.588], [6.171, 1.348, 10.83], [5.631, 2.733, 10.109], [4.832, 5.87, 12.009], [0.892, 5.282, 7.261], [4.426, 1.811, 6.349], [4.299, 2.592, 7.772], [5.72, 2.302, 5.501], [7.91, 1.244, 24.055], [0.804, 2.277, 20.184], [2.657, 0.101, 24.474], [2.663, -0.447, 19.192], [4.409, 1.251, 24.055], [6.041, 8.817, 20.684], [9.852, 10.054, 19.204], [2.654, 5.354, 24.482], [0.906, 2.504, 22.476], [9.657, 7.794, 24.424], [1.072, 3.934, 14.015], [7.19, 1.747, 16.06], [4.602, 2.101, 20.298], [6.162, 0.101, 24.478], [9.511, 9.986, 17.138], [4.525, 0.479, 18.753], [2.723, 1.209, 20.443], [7.964, 2.342, 20.343], [9.706, 1.093, 20.572], [0.904, 5.03, 22.668], [4.404, 6.504, 24.052], [7.304, 1.312, 14.062], [9.657, 9.162, 22.946], [6.074, 4.837, 18.937], [7.821, 7.328, 20.415], [6.177, 3.621, 20.811], [0.816, 7.415, 20.421], [2.705, 8.948, 20.848], [9.654, 5.352, 24.485], [0.906, 1.247, 24.055], [6.158, 9.166, 22.95], [8.124, 8.824, 19.128], [6.156, 5.357, 24.482], [4.001, 5.564, 19.189], [9.61, 6.334, 20.336], [2.523, 3.746, 20.572], [7.909, -0.221, 22.657], [6.156, 2.543, 24.43], [9.658, 2.539, 24.438], [2.656, 9.168, 22.946], [2.654, 7.796, 24.418], [0.906, 7.756, 22.465], [7.907, 6.502, 24.054], [0.906, -0.217, 22.66], [9.656, 3.912, 22.963], [7.916, 2.502, 22.476], [6.153, 7.797, 24.424], [7.959, 0.904, 18.75], [4.408, 7.756, 22.466], [9.449, 5.721, 16.883], [9.57, 4.927, 18.745], [0.953, 8.676, 18.887], [7.733, 6.215, 18.695], [6.404, 10.047, 19.079], [6.277, 1.054, 20.598], [7.912, 7.751, 22.468], [4.406, 5.029, 22.669], [10.497, 3.104, 18.422], [4.41, -0.218, 22.662], [6.157, 3.917, 22.96], [2.659, 2.542, 24.43], [7.862, 3.652, 18.725], [9.651, 3.65, 20.792], [6.042, 6.289, 20.489], [0.905, 6.504, 24.052], [6.317, 9.042, 17.35], [4.338, 7.414, 20.384], [9.656, 0.096, 24.476], [1.001, 0.732, 18.739], [7.909, 5.028, 22.668], [2.654, 3.915, 22.959], [4.409, 2.504, 22.473], [2.587, 6.387, 20.969], [5.005, 3.067, 18.6], [4.183, 3.516, 15.806], [9.387, 4.222, 12.617], [5.323, 0.978, 14.394], [8.449, 5.158, 14.926], [9.247, 1.714, 16.911], [4.16, 6.057, 15.014], [4.982, 1.735, 16.659], [8.398, 7.975, 17.013], [4.623, 7.78, 16.498], [0.162, 9.091, 12.694], [8.5, 3.53, 10.056], [5.316, 8.834, 14.529], [9.801, 8.837, 20.893], [5.632, 5.531, 17.05], [1.186, 5.6, 19.085], [2.982, 4.774, 12.754]]}, "notes_on_the_results": {"known_limit": "Where our DFT code holds a lanthanide's 4f shell in the core, it uses pslibrary's PAW files with an added f projector. That projector was set by agreement with VASP, so a repeat in VASP isn't wholly independent. "}, "run_times": ["melt and quench of 2 cells with the learned potential PET-MAD, 64 runs (162 atoms): 2,104 to 6,999 s each on 4 vCPUs (AMD EPYC, Intel Xeon).", "r²SCAN relaxation in our DFT code, 127 runs (162 atoms): 196 to 1,359 s each on 16 vCPUs (AMD EPYC, Intel Xeon).", "HSE06 single point in our DFT code, 4 runs (162 atoms): 490 to 1,117 s each on 16 vCPUs (AMD EPYC, Intel Xeon)."]}